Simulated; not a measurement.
{"formula": "Sr2AgZn3", "space_group": "Cm", "property": "relaxed structure and formation energy", "method": {"name": "r²SCAN", "program": "dft", "known_error": "On alloys and other crystals with few anions or none in our tests, it missed measured formation enthalpies by 0.05 eV per atom and volumes by 1.5% on average. Its competing phases and elements may have used any of our builds. Put on one zero, their energies agreed within 0.13 meV per atom in nine of ten, but about one magnetic run in fifty ended in another state."}, "notes": ["A learned potential took the relaxation's first steps, and DFT finished it. No distortion of lower symmetry was looked for, except any that an order of spins or orbitals brings, so the crystal may be unstable against one.", "The hull is built from a list of measured and predicted phases of these elements, in the same method. Most of those were relaxed by a learned potential and then loosely by DFT, which in a few left the potential's cell as it was.", "In our tests the cohesive energies of 22 transition metals missed by 0.4 eV per atom on average, and a compound carries its elements' errors in proportion.", "The states at the Fermi level are averaged over about 0.1 eV.", "A label such as Sr1 counts that element's sites, in the structure's order.", "The formation energy is relative to fcc Sr (ferromagnetic in r²SCAN, unlike the real metal; the moments lower that metal by about 8 meV per Sr atom), fcc Ag and hcp Zn.", "Our list of phases has no other structure of this formula, so none was compared."], "values": {"formation_energy_eV_per_atom": -0.253, "energy_above_hull_meV_per_atom": 12, "cohesive_energy_eV_per_atom": 2.07, "band_gap_eV": 0.0, "states_at_fermi_level_per_eV_per_atom": 0.62, "unenhanced_sommerfeld_coefficient_mJ_per_K2_per_mol_of_atoms": 1.46, "density_g_per_cm3": 5.56, "volume_Å3_per_atom": 23.85, "magnetic_order": "none", "dimensions_of_bonding": 3, "is_polar": true, "nearest_neighbours_Å": {"Zn–Zn": 2.7, "Ag–Zn": 2.77, "Sr–Zn": 3.22, "Sr–Ag": 3.24}, "neighbours": {"Sr1": "9 Zn at 3.22 to 3.52 Å, 3 Ag (1 at 3.37 and 2 at 3.50 Å) and 4 Sr (2 at 3.88, 1 at 3.92 and 1 at 3.97 Å)", "Sr2": "3 Ag (2 at 3.24 and 1 at 3.29 Å), 9 Zn at 3.25 to 3.59 Å and 4 Sr (2 at 3.88, 1 at 3.92 and 1 at 3.97 Å)", "Ag": "4 Zn (2 at 2.77, 1 at 2.81 and 1 at 2.86 Å) and 6 Sr at 3.24 to 3.50 Å", "Zn1": "3 Zn (1 at 2.70 and 2 at 2.71 Å), 1 Ag at 2.86 Å and 6 Sr at 3.26 to 3.52 Å", "Zn2": "2 Zn at 2.70 and 2.72 Å, 2 Ag at 2.77 Å and 6 Sr at 3.22 to 3.53 Å", "Zn3": "3 Zn (2 at 2.71 and 1 at 2.72 Å), 1 Ag at 2.81 Å and 6 Sr at 3.24 to 3.59 Å"}, "lowest_mixture_of_other_formulas": [{"formula": "SrAg", "space_group": "Pnma", "share_of_atoms": 0.333, "formation_energy_eV_per_atom": -0.289, "structure_is_from": "the Materials Project"}, {"formula": "SrZn5", "space_group": "Pnma", "share_of_atoms": 0.333, "formation_energy_eV_per_atom": -0.26, "structure_is_from": "the Materials Project"}, {"formula": "SrZn2", "space_group": "Imma", "share_of_atoms": 0.333, "formation_energy_eV_per_atom": -0.246, "structure_is_from": "the Materials Project"}], "energy_above_that_mixture_meV_per_atom": 12}, "structure": {"cell": {"a": 10.915, "b": 4.782, "c": 7.716, "beta": 134.72}, "sites": [["Sr", "2a", 0, 0, 0], ["Sr", "2a", 0.106, 0, 0.609], ["Ag", "2a", 0.3917, 0, 0.5787], ["Zn", "2a", 0.389, 0, 0.2057], ["Zn", "2a", 0.7104, 0, 0.3923], ["Zn", "2a", 0.725, 0, 0.0541]], "relaxed_in": "r²SCAN", "before_relaxation": {"source": "a calculated one from the Open Quantum Materials Database", "space_group": "Cm", "cell": {"a": 11.053, "b": 4.761, "c": 7.654, "beta": 133.65}, "sites": [["Sr", "2a", 0, 0, 0], ["Sr", "2a", 0.098, 0, 0.6004], ["Ag", "2a", 0.3863, 0, 0.5802], ["Zn", "2a", 0.3824, 0, 0.1926], ["Zn", "2a", 0.7078, 0, 0.3979], ["Zn", "2a", 0.7212, 0, 0.0393]]}}, "notes_on_the_results": {"notes": ["The relaxed crystal is itself among the listed phases, one from OQMD.", "No lower state came from starting with parallel or opposed spins."]}, "run_times": {"relaxation_and_ground_state": ["The learned potential PET-MAD, first guess at the structure, which DFT may not use (6 atoms): 12 s on 4 vCPUs (AMD EPYC).", "r²SCAN single point, 9 runs (6 atoms): from 14 s (256 k-points, light settings) to 36 s (672 k-points) on 4 vCPUs (AMD EPYC), summing to 4.1 min.", "r²SCAN single point, 2 runs (12 atoms, 128 k-points, spin-polarised, light settings): 16 to 18 s each on 16 vCPUs (AMD EPYC).", "r²SCAN relaxation (6 atoms, 256 k-points, 5 steps): 18 s on 16 vCPUs (Intel Xeon).", "r²SCAN single point with band energies (6 atoms, 320 k-points, bands at 390 k-points): 23 s on 16 vCPUs (AMD EPYC).", "Together these used 37 vCPU-minutes."]}}